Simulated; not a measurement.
{"formula": "BaCa2Mg2Sn2", "space_group": "R-3m", "property": "Mössbauer parameters", "of": {"nucleus": "119Sn"}, "method": {"name": "r²SCAN", "program": "dft", "known_error": "In our tests its isomer shifts missed 27 measured ones by 0.12 mm/s on average, and its splittings were typically a quarter off, and too large for tin(II)."}, "notes": ["The parameters are for atoms at rest. Velocities are for the γ ray of 23.87 keV. The splitting has the sign of eQVzz, for the excited level's tabulated quadrupole moment Q of −132 mb (Stone, IAEA, INDC(NDS)-0833, 2021).", "The isomer shift is against CaSnO₃ or SnO₂, from the density at the nucleus by a straight line that is fitted to the measured shifts of 27 sites. How well it ranks similar crystals hasn't been tested.", "Spin–orbit coupling is left out, which can move the gradients at and beside Sn. In our tests it moved some heavy elements' by next to nothing, and Bi's in Bi₂Se₃ by over half."], "values": {"sites": {"Sn": {"isomer_shift_mm_per_s": 1.8, "quadrupole_splitting_mm_per_s": 0.41, "Vzz_1e21_V_per_m2": -4.93, "asymmetry": 0, "Vzz_axis": "along c (towards a neighbouring Ca)"}}}, "structure": {"cell": {"a": 5.084, "c": 29.204}, "sites": [["Ba", "3a", 0, 0, 0], ["Ca", "6c", 0, 0, 0.1384], ["Mg", "6c", 0, 0, 0.4334], ["Sn", "6c", 0, 0, 0.2526]], "relaxed_in": "r²SCAN", "starting_structure": "a calculated one from the Alexandria database"}, "ground_state": {"method": "r²SCAN", "program": "dft", "energy_above_hull_meV_per_atom": 87, "magnetic_order": "none"}, "notes_on_the_results": {"notes": ["By Löwdin's projections, Sn's valence shell holds 1.50 s and 3.81 p electrons, of which the p orbital along the axis of Vzz holds 1.28 electrons, and the two across it 1.27 each on average. These counts move charge from anions to cations, so they compare only between sites with like neighbours, and to about 0.03 electron. In our tests an imbalance of under 0.2 electron followed the gradient poorly. In a few test crystals an s electron was worth about +3.6 mm/s of shift, and a p electron −0.4."]}, "run_times": {"this_property": ["r²SCAN single point with electric field gradients, 2 runs (7 atoms): 9 s (1,323 k-points) and 10 s (2,048 k-points) on 16 vCPUs.", "r²SCAN single point (7 atoms, 400 k-points): 18 s on 4 vCPUs (AMD EPYC).", "Together these used 6.3 vCPU-minutes."]}}